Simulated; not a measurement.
{"formula": "Y5Ni2Te", "space_group": "I4/mcm", "property": "Bader charges", "method": {"name": "r²SCAN, with Bader's analysis of an all-electron density by linearised augmented plane waves (LAPW), on the structure that was relaxed by PAW", "program": "The DFT code, after a first analysis in the DFT code", "known_error": "LAPW is used since a first analysis by PAW showed a very flat density between the atoms. There a small change of the density can create, remove or multiply the electrons outside the atoms, and the DFT code warns that even a small error or strain can change an atom's charge by over 1 e. We give no figure for LAPW's own error, and these values are for one functional, one volume and one k-mesh, and for its default basis. A larger basis can still change or remove a faint maximum."}, "notes": ["A Bader charge is not an oxidation state: in a salt it's usually smaller, and in an alloy it also counts how the atoms share the space.", "Our own script averages the atoms' charges, and gives any maximum of the density on a bond between two like atoms of a non-metal or metalloid to those atoms.", "Electrons between the atoms, as in an electride, count as an atom's unless the density has a maximum there.", "The values leave out spin–orbit coupling."], "structure": {"cell": {"a": 7.712, "c": 13.194}, "sites": [["Y", "4c", 0, 0, 0], ["Y", "16l", 0.1544, 0.6544, 0.1352], ["Ni", "8h", 0.3656, 0.8656, 0], ["Te", "4a", 0, 0, 0.25]], "relaxed_in": "r²SCAN", "starting_structure": "a calculated one from the Alexandria database"}, "values": {"mean_charges_e": {"Y": 1.3, "Ni": -2.28, "Te": -1.83}, "mean_basin_volumes_Å3": {"Y": 19.2, "Ni": 29.2, "Te": 40.1}, "electrons_outside_the_atoms_per_formula_unit": 0.14}, "ground_state": {"method": "r²SCAN", "program": "dft", "energy_above_hull_meV_per_atom": 22, "magnetic_order": "none"}, "notes_on_the_results": {"notes": ["The density has maxima away from the nuclei, whose 0.14 electrons per formula unit belong to no atom.", "Those maxima are faint: on the way to a nearby nucleus the density falls by at most 0.42%. The charges of a formula unit's atoms add up to the electrons outside the atoms, and so depend on them too.", "No other run in this record confirms LAPW's figures."]}, "run_times": {"this_property": ["r²SCAN single point with Bader charges (16 atoms, 245 k-points): 69 s on 4 vCPUs (Intel Xeon).", "r²SCAN all-electron LAPW single point with Bader charges (16 atoms, 245 k-points): 20 min on 4 vCPUs (Intel Xeon).", "Together these used 83 vCPU-minutes."]}}